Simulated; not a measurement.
{"formula": "CdGa2Se4", "space_group": "I-4", "property": "lattice thermal conductivity", "of": {"temperature_K": 300}, "method": {"name": "the phonons' Boltzmann equation with three-phonon, four-phonon and isotope scattering, and wave-like tunnelling between branches, on forces from r²SCAN+rVV10", "program": "The DFT code, phono3py 4.13 and FourPhonon 1.3, with our own scripts for the force constants", "known_error": "In our test of r²SCAN near 300 K on 44 crystals that are bonded in three dimensions, it lay typically 13% above single crystals' measured values and 50% above polycrystals', and one in ten was off by a factor of 2."}, "notes": ["The conductivity is a mean over directions, for the perfect lattice as it is at 0 K, whether or not that survives to this temperature.", "The force constants were fitted to the forces in 206 randomly displaced supercells, with Born charges found by perturbation theory with r²SCAN.", "The strongest bonds set the cubic forces' share, which says little of a loosely held atom.", "The carriers' medians are weighted by the heat that each mode carries, and that of the free path needn't be the product of the other two. These medians follow whichever modes still carry the heat, so more scattering can raise them.", "Branches are counted from the lowest at each wavevector.", "The phonons' mesh has 1,694 wavevectors, and a listed mode's share of the heat is that of all its equivalent wavevectors together. The modes nearest Γ also stand for the longer waves that the mesh misses, so their shares, and those of the lowest frequencies, depend on the mesh.", "Tunnelling between branches is in the conductivity, and is left out of the shares of the heat and of the medians.", "The grains' walls are taken to scatter every phonon. The values by axis within one grain include tunnelling.", "An element's sites are numbered in the order in which the structure lists them.", "Wavevectors q are in the reciprocal axes of the conventional cell.", "The remaining notes are on the crystal's structure and ground state.", "The gap in r²SCAN+rVV10 is typically 20 to 30% too narrow, by our tests."], "caution": "The crystal's structure or ground state is in some doubt; see the notes after the results.", "values": {"conductivity_W_per_m_K": 4.8, "conductivity_by_axis_W_per_m_K": {"a": 4.5, "b": 4.5, "c": 5.3}, "isotopically_pure_conductivity_W_per_m_K": 4.9, "conductivity_in_100_nm_grains_W_per_m_K": 2.5, "conductivity_by_axis_within_one_100_nm_grain_W_per_m_K": {"a": 2.4, "b": 2.4, "c": 2.7}, "frequency_below_which_heat_is_carried_in_100_nm_grains_cm-1": {"50%": 41, "90%": 80}, "percent_of_heat_by_the_lowest_three_branches_in_100_nm_grains": 82, "lattice_thermal_diffusivity_mm2_per_s": 3.1, "isochoric_heat_capacity_MJ_per_m3_K": 1.54, "heat_carriers": {"median_free_path_nm": 87, "median_speed_km_per_s": 1.9, "median_lifetime_ps": 37, "percent_of_heat_capacity_that_carries_half_the_heat": 0.84}, "frequency_below_which_heat_is_carried_cm-1": {"50%": 32, "90%": 60}, "percent_of_heat_by_frequency_cm-1": {"0 to 20": 27, "20 to 30": 19, "30 to 40": 20, "40 to 50": 16, "50 to 60": 7, "60 to 70": 3, "70 to 80": 2, "80 to 90": 1, "over 90": 4}, "percent_of_heat_by_branch": {"1": 34, "2": 30, "3": 27, "4": 2, "5": 1, "6": 2, "7 to 21": 5}, "modes_that_carry_the_most_heat": [{"branch": 3, "at": "q = (1/11, 0, 0)", "equivalent_wavevectors": 4, "frequency_cm-1": 18, "speed_km_per_s": 3.3, "lifetime_ps": 150, "percent_of_heat": 3.7}, {"branch": 1, "at": "q = (1/11, 0, 0)", "equivalent_wavevectors": 4, "frequency_cm-1": 11, "speed_km_per_s": 2.1, "lifetime_ps": 330, "percent_of_heat": 3.4}, {"branch": 3, "at": "q = (1/11, 0, 1/7)", "equivalent_wavevectors": 8, "frequency_cm-1": 26, "speed_km_per_s": 3.6, "lifetime_ps": 64, "percent_of_heat": 3.1}, {"branch": 3, "at": "q = (0, 0, 1/7)", "equivalent_wavevectors": 2, "frequency_cm-1": 15, "speed_km_per_s": 3.3, "lifetime_ps": 270, "percent_of_heat": 2.6}, {"branch": 2, "at": "q = (1/11, 0, 1/7)", "equivalent_wavevectors": 8, "frequency_cm-1": 17, "speed_km_per_s": 2.4, "lifetime_ps": 110, "percent_of_heat": 2.4}, {"branch": 1, "at": "q = (1/11, 0, 1/7)", "equivalent_wavevectors": 8, "frequency_cm-1": 10, "speed_km_per_s": 1.6, "lifetime_ps": 250, "percent_of_heat": 2.3}, {"branch": 2, "at": "q = (1/11, 0, 0)", "equivalent_wavevectors": 4, "frequency_cm-1": 13, "speed_km_per_s": 2.3, "lifetime_ps": 180, "percent_of_heat": 2.3}, {"branch": 1, "at": "q = (1/11, 1/11, 1/7)", "equivalent_wavevectors": 8, "frequency_cm-1": 15, "speed_km_per_s": 2.0, "lifetime_ps": 130, "percent_of_heat": 1.8}], "heat_capacity_weighted_anharmonic_linewidth_percent_of_frequency": 0.95, "cubic_forces_at_classical_thermal_displacements_percent_of_harmonic": 19, "four_phonon_percent_of_heat_carrying_phonons_scattering": 10, "tunnelling_percent_of_conductivity": 1}, "structure": {"cell": {"a": 5.764, "c": 10.745}, "sites": [["Cd", "2a", 0, 0, 0], ["Ga", "2b", 0, 0, 0.5], ["Ga", "2c", 0, 0.5, 0.25], ["Se", "8g", 0.2399, 0.2251, 0.3611]], "relaxed_in": "r²SCAN+rVV10", "starting_structure": "a measured one from the Crystallography Open Database"}, "ground_state": {"method": "r²SCAN+rVV10", "program": "dft", "energy_above_hull_meV_per_atom": 0, "magnetic_order": "none"}, "notes_on_the_results": {"notes": ["The conductivity would be 11% higher without four-phonon scattering, and 1% lower in the relaxation-time approximation.", "Our own correction for the longest sound waves, which phono3py's mesh samples poorly, gives 12% of the conductivity.", "By the fitted force constants, the lowest optical mode at Γ is 65 cm⁻¹, moving the atoms mostly perpendicular to c, with 49% of its kinetic energy on Se, 39% on Cd and 11% on Ga (10% on Ga2); and the lowest mode of the waves that double the cell, at q = (1/2, 0, 1/2), is 39 cm⁻¹, with 47% of its kinetic energy on Se, 30% on Cd and 22% on Ga (13% on Ga2). Under 40 cm⁻¹ the fit can be off by tens of cm⁻¹, and can hide a weak instability. A mode can be low because its atoms are heavy, so these shares needn't show which atom is held most loosely.", "A separate calculation of its harmonic spectrum, by frozen waves, found no imaginary mode at its own wavevectors.", "The remaining notes are on the crystal's structure and ground state.", "Only estimates put some other structures of this formula higher, so one may still be lower. They rest partly on a stored DFT result in the DFT code's r²SCAN+D4, shifted by a fit to the scale of the DFT code's r²SCAN+rVV10, and partly on a structure that a learned potential relaxed, and DFT didn't."]}, "run_times": {"this_property": ["Drawing of randomly displaced supercells: 2 s on 4 vCPUs (AMD EPYC).", "r²SCAN+rVV10 single point, 140 runs: from 7 s (21 atoms, 18 k-points) to 19 s (35 atoms, 16 k-points) on 16 vCPUs (AMD EPYC), summing to 27 min.", "r²SCAN+rVV10 single point, 70 runs: from 15 s (21 atoms, 9 k-points) to 34 s (28 atoms, 9 k-points) on 4 vCPUs (AMD EPYC), summing to 25 min.", "r²SCAN DFPT permittivity and Born charges with their ground state (7 atoms, 5×5×5 k-mesh, further k-points of its own for the field's response): 23 s on 16 vCPUs (AMD EPYC).", "phono3py and FourPhonon, phonon Boltzmann transport with three-phonon scattering and randomly sampled four-phonon processes, after a fit of force constants to given forces (7 atoms, 1,694 three-phonon q-points): 4.0 min on 16 vCPUs (AMD EPYC).", "Together these used 10 vCPU-hours."]}}